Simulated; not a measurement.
{"formula": "Y3RuAg", "space_group": "C2/m", "property": "optical response and colour of a metal", "method": {"name": "r²SCAN", "program": "dft", "known_error": "In our tests on 21 metals, its reflectance near 633 nm missed the measured one by 4 percentage points in the median, but by 19 to 28 in copper, TiN and AuAl₂, and in an earlier test by 38 in VN."}, "notes": ["The spectrum is that of independent particles, without local fields or spin–orbit coupling. The free electrons' damping isn't calculated, but taken as 0.1 eV. The transitions between bands are smeared by 0.1 eV, and their lifetimes, which would smooth peaks and dips, are left out.", "A reflectance is a flat surface's at normal incidence, and the colour is that of its mirror reflection in daylight. They and ε are means over polarisations. The film is free-standing and has that mean ε, and the sunlight is AM1.5G. The sphere is far smaller than the wavelength, and a value for a range is a mean over photon energy.", "r²SCAN puts the filled d bands of Ag too high, so any transitions from them begin too low, in a true metal by some tenths of an eV.", "The lowest plasmon is taken as the first energy at which ε₁ rises through zero with an ε₂ under 2, or under 5 if that zero is sharp. The strongest peak of energy loss can lie far higher. Over 8 eV ε₁ often grazes zero, so the plasmon can be many eV wide, and another zero could have counted. Its energy hasn't been tested against measurement."], "structure": {"cell": {"a": 6.436, "b": 15.353, "c": 5.657, "beta": 118.48}, "sites": [["Y", "4g", 0, 0.1918, 0], ["Y", "8j", 0.1927, 0.39, 0.3652], ["Ru", "4h", 0, 0.2496, 0.5], ["Ag", "4i", 0.2306, 0, 0.0651]], "relaxed_in": "r²SCAN", "starting_structure": "a calculated one from the Alexandria database"}, "values": {"unscreened_plasma_energy_of_free_electrons_eV": 2.46, "least_unscreened_plasma_energy_over_polarisations_eV": 2.29, "polarisation_of_plasmon_and_onset": "in the direction in which the crystal conducts best", "lowest_plasmon_eV": 11.54, "interband_onset_eV": null, "reflectance_percent": {"450 nm": 50, "550 nm": 49, "633 nm": 50, "650 nm": 51}, "permittivity_at_633_nm": {"ε1": 0.59, "ε2": 17}, "interband_ε2": {"0.5 eV": 64, "0.75 eV": 44, "1 eV": 33, "1.25 eV": 28, "1.5 eV": 25, "2 eV": 17, "3 eV": 14, "5 eV": 6.1}, "colour_CIELAB": {"L*": 76, "a*": 1, "b*": 0, "C*": 1}, "sunlight_absorbed_by_an_opaque_piece_percent": 44, "daylight_through_a_10_nm_film_percent": 27, "width_of_hyperbolic_range_eV": 0.0, "absorption_of_a_small_sphere_in_water_um2_per_um3": {"400 to 700 nm": 16, "700 to 1350 nm": 5.8}, "mean_interband_ε2_from_800_to_2500_nm": 37}, "ground_state": {"method": "r²SCAN", "program": "dft", "energy_above_hull_meV_per_atom": 28, "magnetic_order": "none"}, "notes_on_the_results": {"notes": ["The free electrons' plasma energy is 2.46 eV (2.7 at 12° from a, 2.4 along b and 2.3 at 40° from c). The plasmon is given for light polarised in the direction in which the crystal conducts best. That polarisation's ε₁ first rises through zero at 0.42 eV, but with an ε₂ of 77 that is too damped to count as a plasmon. The lowest zero that is sharp, or has little loss, is the plasmon at 11.54 eV.", "For light polarised in the direction in which the crystal conducts best, the ε₂ of the transitions between bands is already over 1 at 0.3 eV, the lowest energy that is looked at, so no onset is given. A clear window, in which it stays under 1 just above the plasmon, is looked for only where the plasmon lies under 5 eV.", "At 633 nm, by axis, ε is −1.9 + 18i nearly perpendicular to the bc plane, 1.5 + 17i at 7° from c and 2.2 + 16i along b. Depending on the polarisation, the reflectance runs from 48 to 54%, a contrast of 6 points.", "The absorption of a small sphere of it in water has no strong, clear peak between 0.5 and 5 eV, but rises to 82 μm² per μm³ by 5 eV. The sphere's plasmon needs ε₁ near −3.5 and a small ε₂.", "From 1.77 eV to 3.31 eV, ε₁ is negative for one polarisation and positive for another, and that is the widest of several such stretches. But to count as hyperbolic it has to be larger in size than ε₂ in both, and no such range is 0.05 eV wide. Within that stretch it comes nearest at 2.75 eV, where ε is −3.8 + 14i along a and 4.2 + 16i along b."]}, "run_times": {"this_property": ["r²SCAN single point with independent-particle optics (10 atoms, 252 k-points, 178 bands, k·p interpolation between the k-points): 62 s on 16 vCPUs (AMD EPYC)."]}}